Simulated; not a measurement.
{"formula": "PtCu2Ag", "space_group": "Cmmm", "property": "relaxed structure and formation energy", "method": {"name": "r²SCAN", "program": "dft", "known_error": "On alloys and other crystals with few anions or none in our tests, it missed measured formation enthalpies by 0.05 eV per atom and volumes by 1.5% on average."}, "notes": ["A learned potential took the relaxation's first steps, and DFT finished it. No distortion of lower symmetry was looked for, except any that an order of spins or orbitals brings, so the crystal may be unstable against one.", "The values with spin–orbit coupling rest on a further run, with no atom moved. All the others leave it out.", "The hull is built from a list of measured and predicted phases of these elements, in the same method. Most of those were relaxed by a learned potential and then loosely by DFT, which in a few left the potential's cell as it was.", "In our tests the cohesive energies of 22 transition metals missed by 0.4 eV per atom on average, and a compound carries its elements' errors in proportion.", "The states at the Fermi level are averaged over about 0.1 eV.", "The formation energy is relative to fcc Pt, fcc Cu and fcc Ag.", "Our list of phases has no other structure of this formula, so none was compared."], "structure": {"cell": {"a": 5.666, "b": 6.874, "c": 2.833}, "sites": [["Pt", "2a", 0, 0, 0], ["Cu", "4f", 0.25, 0.25, 0.5], ["Ag", "2b", 0.5, 0, 0]], "relaxed_in": "r²SCAN", "before_relaxation": {"source": "a calculated one from the Alexandria database", "space_group": "Cmmm", "cell": {"a": 5.723, "b": 6.969, "c": 2.867}, "sites": [["Pt", "2a", 0, 0, 0], ["Cu", "4f", 0.25, 0.25, 0.5], ["Ag", "2b", 0.5, 0, 0]]}}, "values": {"formation_energy_eV_per_atom": -0.082, "energy_above_hull_meV_per_atom": 43, "cohesive_energy_eV_per_atom": 4.17, "band_gap_eV": 0.0, "states_at_fermi_level_per_eV_per_atom": 0.27, "unenhanced_sommerfeld_coefficient_mJ_per_K2_per_mol_of_atoms": 0.64, "density_g_per_cm3": 12.95, "volume_Å3_per_atom": 13.79, "magnetic_order": "none", "formation_energy_with_spin_orbit_eV_per_atom": -0.073, "band_gap_with_spin_orbit_eV": 0.0, "states_at_fermi_level_with_spin_orbit_per_eV_per_atom": 0.28, "dimensions_of_bonding": 3, "is_polar": false, "nearest_neighbours_Å": {"Cu–Ag": 2.64, "Pt–Cu": 2.64}, "neighbours": {"Pt": "8 Cu at 2.64 Å, 2 Pt at 2.83 Å and 2 Ag at 2.83 Å [cuboctahedron]", "Cu": "4 Ag at 2.64 Å, 4 Pt at 2.64 Å and 4 Cu at 2.83 Å [cuboctahedron]", "Ag": "8 Cu at 2.64 Å, 2 Ag at 2.83 Å and 2 Pt at 2.83 Å [cuboctahedron]"}, "lowest_mixture_of_other_formulas": [{"formula": "PtCu3", "space_group": "Pm-3m", "share_of_atoms": 0.5, "formation_energy_eV_per_atom": -0.158, "structure_is_from": "the Materials Project"}, {"formula": "PtCu", "space_group": "R-3m", "share_of_atoms": 0.25, "formation_energy_eV_per_atom": -0.184, "structure_is_from": "the Materials Project"}, {"formula": "Ag", "share_of_atoms": 0.25}], "energy_above_that_mixture_meV_per_atom": 43}, "notes_on_the_results": {"notes": ["No lower state came from starting with parallel spins."]}, "run_times": {"relaxation_and_ground_state": ["The learned potential PET-MAD, first guess at the structure, which DFT may not use (4 atoms): 13 s on 4 vCPUs (AMD EPYC).", "r²SCAN single point, 4 runs (4 atoms): from 3 s (576 k-points, light settings) to 20 s (576 k-points, spin-polarised, light settings) on 4 vCPUs, summing to 48 s.", "r²SCAN relaxation (4 atoms, 704 k-points, 9 steps): 60 s on 4 vCPUs (AMD EPYC).", "r²SCAN relaxation (4 atoms, 3,744 k-points, 6 steps): 96 s on 16 vCPUs (Intel Xeon).", "r²SCAN single point with band energies (4 atoms, 784 k-points, bands at 611 k-points): 31 s on 4 vCPUs (AMD EPYC).", "r²SCAN single point with density of states (4 atoms, 2,662 k-points): 47 s on 4 vCPUs (Intel Xeon).", "r²SCAN+SOC single point with density of states (4 atoms, 2,662 k-points): 80 s on 16 vCPUs (Intel Xeon).", "Together these used 60 vCPU-minutes."]}}